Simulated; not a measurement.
{"formula": "C10H6Br4Cl2HgN2", "space_group": "P-4b2", "property": "spin–orbit splittings at the band edges", "method": {"name": "r²SCAN with spin–orbit coupling", "program": "dft", "known_error": "In our tests on 11 semiconductors with no atom heavier than tellurium, r²SCAN's split-off energies were typically 5% under the measured ones (in Carrier and Wei, arXiv:cond-mat/0403409), while its gaps are usually too narrow, and its spin splittings have had only one test against measurement (Sakano et al., arXiv:1205.3005)."}, "notes": ["The bands, and so the gap, were made self-consistent with spin–orbit coupling, with no atom moved.", "Coordinates of k are in the reciprocal axes of the conventional cell.", "The remaining notes are on the crystal's structure and ground state.", "The gap in r²SCAN+rVV10 is typically 20 to 30% too narrow, by our tests."], "structure": {"cell": {"a": 13.995, "c": 3.854}, "sites": [["Hg", "2c", 0, 0.5, 0], ["C", "4g", 0.2399, 0.7399, 0], ["C", "8i", 0.0996, 0.2927, 0.1192], ["C", "8i", 0.1686, 0.2216, 0.1219], ["N", "4g", 0.3798, 0.8798, 0], ["H", "4g", 0.1852, 0.6852, 0], ["H", "8i", 0.0277, 0.281, 0.2148], ["Br", "8i", 0.099, 0.8635, 0.7072], ["Cl", "4h", 0.0947, 0.5947, 0.5]], "relaxed_in": "r²SCAN+rVV10", "starting_structure": "a measured one from the Crystallography Open Database"}, "values": {"r²SCAN_gap_without_the_coupling_eV": 3.25, "r²SCAN_gap_with_the_coupling_eV": 3.19, "valence_top_at": "near k = (0.25, 0.17, 0)", "conduction_bottom_at": "Z", "valence_spin_splitting_meV": 19, "valence_spin_splitting_coefficient_α_eV_Å": 0.1, "conduction_spin_splitting_meV": 0, "conduction_spin_splitting_coefficient_α_eV_Å": "under 0.05"}, "ground_state": {"method": "r²SCAN+rVV10", "program": "dft", "energy_above_hull_meV_per_atom": 278, "magnetic_order": "none"}, "notes_on_the_results": {"notes": ["Without the coupling, neither edge is a threefold level that lies clear of the other bands, so no split-off energy is given.", "Spins at the valence edge: the next level's spin isn't opposed to the edge's. The edge and the nearest level with an opposed spin lie 19 meV apart. The edge lies 0.135 Å⁻¹ from Γ, where time reversal makes them meet, and 9.2 meV higher than the band there. Near Γ they part by 2αk, with a linear coefficient α of 0.10 eV Å across [0 0 1] and next to nothing along it. The spins turn the opposite way to k as k goes round the point, in Dresselhaus's pattern. Their component along any one axis makes up at most 50% of their squared length, with each direction of k weighted by its splitting squared. Rashba's pattern makes up 0% of the spins' squared length, with the same weights.", "Spins at the conduction edge: the band's two branches lie within 1 meV of each other. Near Z they have no splitting that is linear in k, or one with a coefficient under 0.05 eV Å. The fit gives about 0.007, which is too small to be resolved here."]}, "run_times": {"this_property": ["r²SCAN single point (50 atoms, 12 k-points): 29 s on 4 vCPUs (AMD EPYC).", "r²SCAN single point (50 atoms, 48 k-points): 19 s on 16 vCPUs (AMD EPYC).", "r²SCAN single point with band energies, 3 runs (50 atoms, 12 k-points): from 17 s (bands at 18 k-points) to 37 s (bands at 52 k-points) on 16 vCPUs (AMD EPYC), summing to 80 s.", "r²SCAN+SOC single point with band energies (50 atoms, 12 k-points, with a search for the band edges over many further k-points): 3.7 min on 16 vCPUs (AMD EPYC).", "Together these used 88 vCPU-minutes."]}}